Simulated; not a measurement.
{"formula": "K4LiPu3O8", "space_group": "R-3m", "property": "relaxed structure and formation energy", "method": {"name": "r²SCAN", "program": "dft", "known_error": "On compounds of Pa to Cm in our tests, with or without rVV10, it missed over 50 measured formation enthalpies by 0.07 to 0.08 eV per atom and 147 volumes by 2.2% on average."}, "notes": ["A learned potential took the relaxation's first steps, and DFT finished it. No distortion of lower symmetry was looked for, except any that an order of spins or orbitals brings, so the crystal may be unstable against one.", "The values with spin–orbit coupling rest on a further run, with no atom moved and the spins started along c. All the others leave it out. With Pa to Cm we haven't tested the coupling's effect on the formation energy against measurement, and it can differ much between functionals and between programs.", "The hull is built from a list of measured and predicted phases of these elements, in the same method. Most of those were relaxed by a learned potential and then loosely by DFT, which in a few left the potential's cell as it was.", "In our tests the cohesive energies of Th to Cm missed by up to 1 eV per atom.", "The density takes Pu's mass number as 244.", "The states at the Fermi level are averaged over about 0.1 eV.", "A label such as K1 counts that element's sites, in the structure's order.", "The formation energy is relative to bcc K, bcc Li, distorted δ-Pu (not its usual form, antiferromagnetic in r²SCAN, unlike the real metal) and O₂ molecules.", "Our list of phases has no other structure of this formula, so none was compared.", "A partly filled 5f shell has several states in r²SCAN, and a calculation can end in one that is up to 0.1 eV per atom above the lowest, with another gap and another ranking of the magnetic orders.", "The moments on plutonium are the spins alone, without the orbital moment, which opposes the spin and is usually as large or larger. The real moments on plutonium, and their order, may be quite different, or they may vanish.", "Plutonium has no stable isotope, so this crystal is radioactive.", "r²SCAN can give a metal moments that are too large, or that the real one lacks, and can choose the wrong order."], "caution": "Some of these results are doubtful; see the notes after them.", "values": {"formation_energy_eV_per_atom": -2.606, "energy_above_hull_meV_per_atom": 38, "cohesive_energy_eV_per_atom": 4.94, "band_gap_eV": 0.0, "states_at_fermi_level_per_eV_per_atom": 0.52, "unenhanced_sommerfeld_coefficient_mJ_per_K2_per_mol_of_atoms": 1.23, "density_g_per_cm3": 6.49, "volume_Å3_per_atom": 16.37, "magnetic_order": "ferromagnetic", "kind_of_order_is_decided_in_this_method": false, "net_moment_μB_per_formula_unit": 13.0, "formation_energy_with_spin_orbit_eV_per_atom": -2.62, "band_gap_with_spin_orbit_eV": 0.0, "states_at_fermi_level_with_spin_orbit_per_eV_per_atom": 0.5, "dimensions_of_bonding": 3, "is_polar": false, "nearest_neighbours_Å": {"Pu–O": 2.27, "Li–O": 2.45, "K–O": 2.69}, "neighbours": {"K1": "6 O at 2.69 Å", "K2": "6 O (2 at 2.77 and 4 at 2.85 Å) [KO₆ octahedron, angles 77 to 103°]", "Li": "6 O at 2.45 Å [LiO₆ octahedron, angles 80 to 100°]", "Pu": "6 O (4 at 2.27 and 2 at 2.35 Å) [PuO₆ octahedron, angles 81 to 99°]", "O1": "3 Pu at 2.35 Å and 3 K at 2.77 Å", "O2": "2 Pu at 2.27 Å, 1 Li at 2.45 Å and 3 K (1 at 2.69 and 2 at 2.85 Å)"}, "shortest_distances_of_other_pairs_Å": {"K–K": 3.51, "Li–Pu": 3.51, "Pu–Pu": 3.51, "K–Li": 3.68, "K–Pu": 3.68}, "lowest_mixture_of_other_formulas": [{"formula": "K2PuO3", "space_group": "C2/c", "share_of_atoms": 0.609, "formation_energy_eV_per_atom": -2.559, "structure_is_by_analogy": true}, {"formula": "KPuO2", "space_group": "R-3m", "share_of_atoms": 0.188, "formation_energy_eV_per_atom": -2.72, "structure_is_from": "Alexandria"}, {"formula": "Pu5O9", "space_group": "P-1", "share_of_atoms": 0.109, "formation_energy_eV_per_atom": -3.558, "structure_is_by_analogy": true}, {"formula": "Li2O", "space_group": "Fm-3m", "share_of_atoms": 0.094, "formation_energy_eV_per_atom": -1.982, "structure_is_from": "the Materials Project"}], "energy_above_that_mixture_meV_per_atom": 38}, "structure": {"cell": {"a": 7.01, "c": 18.457}, "sites": [["K", "3a", 0, 0, 0], ["K", "9e", 0.5, 0, 0], ["Li", "3b", 0, 0, 0.5], ["Pu", "9d", 0.5, 0, 0.5], ["O", "6c", 0, 0, 0.231], ["O", "18h", 0.155, 0.845, 0.1044]], "relaxed_in": "r²SCAN", "before_relaxation": {"source": "a calculated one from the Alexandria database", "space_group": "R-3m", "cell": {"a": 6.998, "c": 18.651}, "sites": [["K", "3a", 0, 0, 0], ["K", "9e", 0.5, 0, 0], ["Li", "3b", 0, 0, 0.5], ["Pu", "9d", 0.5, 0, 0.5], ["O", "6c", 0, 0, 0.2314], ["O", "18h", 0.1553, 0.8447, 0.1056]]}}, "notes_on_the_results": {"notes": ["Through its 6 O, Li shares edges with 6 Pu. Through its 6 O, Pu shares edges with 2 Li and 4 Pu. That count leaves out K.", "The magnetic order is undecided, since the lowest states are too close to rank with confidence.", "Any gap is under 0.05 eV. Its Fermi level lies less than 0.1 eV above a gap of about 0.6 eV, with 1 electron between them for every 16 atoms. r²SCAN puts the filled 5f levels of plutonium too high and the empty ones too low, which can close a gap, and then makes its magnetic order unreliable. Such salts are usually insulators, so the real crystal may well have a gap."]}, "run_times": {"relaxation_and_ground_state": ["The learned potential PET-OMat, first guess at the structure, which DFT may not use (16 atoms): 7 s on 4 vCPUs (AMD EPYC).", "r²SCAN single point, 3 runs (16 atoms, spin-polarised): from 55 s (50 k-points) to 84 s (128 k-points, light settings) on 4 vCPUs (Intel Xeon), summing to 3.6 min.", "r²SCAN single point, 9 runs (spin-polarised): from 12 s (16 atoms, 5×5×5 k-mesh, light settings) to 2.0 min (32 atoms, 64 k-points, light settings) on 16 vCPUs, summing to 11 min.", "r²SCAN relaxation (16 atoms, 196 k-points, spin-polarised, 8 steps): 2.5 min on 16 vCPUs (Intel Xeon).", "r²SCAN single point with band energies, 2 runs (16 atoms, 1,024 k-points, spin-polarised): 65 s (bands at 111 k-points) and 2.6 min (bands at 12 k-points) on 16 vCPUs.", "r²SCAN single point with density of states (16 atoms, 4×4×4 k-mesh, 8×8×8 k-mesh for the density of states, spin-polarised): 20 s on 16 vCPUs (Intel Xeon).", "r²SCAN+SOC single point with density of states (16 atoms, 4×4×4 k-mesh, 8×8×8 k-mesh for the density of states): 2.5 min on 16 vCPUs (Intel Xeon).", "Together these used 5.6 vCPU-hours."]}}